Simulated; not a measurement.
{"formula": "VRuPd", "space_group": "Cmc2_1", "property": "electric field gradients and quadrupole couplings", "method": {"name": "r²SCAN", "program": "our DFT code", "known_error": "In our tests on 74 crystals, 83 quadrupole couplings of various elements lay typically 10% from the measured ones, and within 25% four times in five, though small ones can be far off."}, "notes": ["The gradients are for atoms at rest. Vzz is the tensor's principal value of largest size. A coupling is the size of eQVzz/h, for the isotope's tabulated quadrupole moment Q (Stone, IAEA, INDC(NDS)-0833, 2021).", "The gradient at Pd is what is left of large parts that cancel. In our repeats of gradients over 0.3 × 10²¹ V/m² that passed our other checks, our DFT code's and VASP's sizes differed by over a quarter at 3 of 36 sites of Pd and 12 of 55 of Pt."], "caution": "Some of these results are doubtful; see the notes after them.", "structure": {"cell": {"a": 2.931, "b": 12.881, "c": 4.415}, "sites": [["V", "4a", 0, 0.0856, 0], ["Ru", "4a", 0, 0.4311, 0.0025], ["Pd", "4a", 0, 0.2518, 0.6453]], "relaxed_in": "r²SCAN", "starting_structure": "a calculated one from the Alexandria database"}, "values": {"sites": {"V": {"Vzz_1e21_V_per_m2": 1.39, "asymmetry": 0.04, "Vzz_axis": "at 80° to its shortest bond (to Ru)", "isotope": "51V", "quadrupole_coupling_size_MHz": 1.75, "highest_NQR_line_MHz": 0.375}, "Ru": {"Vzz_1e21_V_per_m2": -1.18, "asymmetry": 0.04, "isotope": "101Ru", "quadrupole_coupling_size_MHz": 13.2, "highest_NQR_line_MHz": 3.95}, "Pd": {"Vzz_1e21_V_per_m2": 8.28, "asymmetry": 0.06, "isotope": "105Pd", "quadrupole_coupling_size_MHz": 132, "highest_NQR_line_MHz": 39.6}}}, "ground_state": {"method": "r²SCAN", "program": "our DFT code", "energy_above_hull_meV_per_atom": 78, "magnetic_order": "none"}, "notes_on_the_results": {"notes": ["Among the atoms of V, Vzz lies along 2 different directions.", "By Löwdin's projections, V's d orbitals hold 3.79 electrons, and dxy + dx²−y² − (dxz + dyz)/2 − dz² is +0.06, with z along the axis of Vzz. These counts move charge from anions to cations, so they compare only between sites with like neighbours, and to about 0.03 electron. A positive imbalance makes Vzz more positive, but uneven p orbitals, which aren't counted, often outweigh it.", "At Ru and Pd, a coarser mesh of k-points may change the gradient by up to a quarter, or by 0.04 × 10²¹ V/m² where it is small."]}, "run_times": {"this_property": ["Our DFT code, r²SCAN single point with electric field gradients (6 atoms, 4,900 k-points): 34 s on 16 vCPUs (AMD EPYC).", "Our DFT code, r²SCAN single point with electric field gradients (6 atoms, 2,304 k-points): 48 s on 4 vCPUs (AMD EPYC).", "Our DFT code, r²SCAN single point (6 atoms, 1,120 k-points): 46 s on 4 vCPUs (AMD EPYC).", "Together these used 15 vCPU-minutes."]}}